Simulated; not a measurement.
{"formula": "Ga2AlTe3", "space_group": "C2/m", "property": "band gap under pressure", "method": {"name": "r²SCAN+rVV10, from cells of slightly less and more volume with the shape and atoms relaxed, at 0 K", "program": "dft", "known_error": "In our tests of r²SCAN on nine mostly stiff crystals without moments, the gap's dE/d ln V was on average 1.0 eV from the measured one and its dE/dP 7 meV per GPa, though a soft crystal's error per GPa can be many times that."}, "notes": ["Its molecules, chains or layers are only weakly bound to one another, so the modulus, and any slope per GPa, is rough.", "The slopes leave out spin–orbit coupling, which can change them.", "The remaining notes are on the crystal's structure and ground state.", "The gap in r²SCAN+rVV10 is typically 20 to 30% too narrow, by our tests."], "structure": {"cell": {"a": 17.788, "b": 4.083, "c": 10.621, "beta": 106.38}, "sites": [["Ga", "4i", 0.0637, 0, 0.081], ["Ga", "4i", 0.2614, 0, 0.6909], ["Al", "4i", 0.3658, 0, 0.5793], ["Te", "4i", 0.0401, 0, 0.3223], ["Te", "4i", 0.3384, 0, 0.3226], ["Te", "4i", 0.345, 0, 0.9446]], "relaxed_in": "r²SCAN+rVV10", "starting_structure": "a calculated one from the Open Quantum Materials Database"}, "values": {"gap_slope_with_pressure_meV_per_GPa": -95.2, "gap_slope_with_log_volume_eV": 1.8, "least_direct_gap_slope_with_log_volume_eV": 1.1, "hydrostatic_bulk_modulus_GPa": 18.9}, "ground_state": {"method": "r²SCAN+rVV10", "program": "dft", "energy_above_hull_meV_per_atom": 0, "band_gap_eV": 1.56, "band_gap_with_spin_orbit_eV": 1.51, "magnetic_order": "none"}, "notes_on_the_results": {"notes": ["With 2% less and more volume (steps of 0.02 in ln V), and the shape and atoms relaxed, the pressure changes by +0.42 and −0.33 GPa, which is a bulk modulus of 18.9 GPa. Each 1% of volume changes a by 0.60%, b by 0.12% and c by 0.45%, and the angles too.", "The r²SCAN+rVV10 gap changes by −36 meV when squeezed and by +36 meV when stretched, so dE/d ln V is 1.80 eV and dE/dP is −95.2 meV per GPa.", "The least direct gap changes by −23 meV when squeezed and by +21 meV when stretched, so its dE/d ln V is 1.10 eV and its dE/dP is −58.2 meV per GPa."]}, "run_times": {"this_property": ["r²SCAN+rVV10 relaxation in a fixed cell, 9 runs (12 atoms, 120 k-points): from 13 s (3 steps) to 28 s (5 steps) on 16 vCPUs (AMD EPYC), summing to 2.9 min.", "r²SCAN+rVV10 single point with band energies, 3 runs (12 atoms, 36 k-points, bands at 40 k-points): 8 to 9 s each on 16 vCPUs, summing to 26 s.", "Together these used 54 vCPU-minutes."]}}